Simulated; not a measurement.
{"formula": "La12In3Ga", "space_group": "P4/mmm", "property": "magnetic moments under pressure", "method": {"name": "r²SCAN, from cells of slightly less and more volume with the shape and atoms relaxed, at 0 K", "program": "dft", "known_error": "In our tests of r²SCAN on three strongly magnetic metals, the net moment's fall with pressure was within 12% of the measured one in two of them, but three times too small in YFe₂, and in 29 crystals whose d ln m/d ln V was 1 or more, another meta-GGA found no magnetic order in half, and typically differed by a factor of two in the rest."}, "caution": "The crystal's structure or ground state is in some doubt; see the notes after the results.", "structure": {"cell": {"a": 5.046, "c": 20.157}, "sites": [["La", "1a", 0, 0, 0], ["La", "1b", 0, 0, 0.5], ["La", "2g", 0, 0, 0.2547], ["La", "4i", 0, 0.5, 0.1269], ["La", "4i", 0, 0.5, 0.3805], ["In", "1c", 0.5, 0.5, 0], ["In", "2h", 0.5, 0.5, 0.2532], ["Ga", "1d", 0.5, 0.5, 0.5]], "relaxed_in": "r²SCAN", "starting_structure": "a calculated one from the Alexandria database"}, "values": {"log_moment_slope_with_log_volume": 14.7, "hydrostatic_bulk_modulus_GPa": 36.5}, "ground_state": {"method": "r²SCAN", "program": "dft", "energy_above_hull_meV_per_atom": 24, "magnetic_order": "ferromagnetic", "kind_of_order_is_decided_in_this_method": false}, "notes_on_the_results": {"notes": ["With 2% less and more volume (steps of 0.02 in ln V), and the shape and atoms relaxed, in the same magnetic order, the pressure changes by +0.77 and −0.69 GPa, which is a bulk modulus of 36.5 GPa. Each 1% of volume changes a by 0.33% and c by 0.34%.", "The integral of the spin density's size, which is 0.18 μB per atom, changes by −26.50% when squeezed and by +32.19% when stretched, so d ln m/d ln V is 14.67. The net moment changes by −0.685 and +0.819 μB per formula unit.", "The remaining notes are on the crystal's structure and ground state.", "The magnetic order is undecided, since the lowest states are too close to rank with confidence. DFT often gives a metal weak moments that the real one lacks, so this one's may not be real."]}, "run_times": {"this_property": ["r²SCAN relaxation in a fixed cell, 5 runs (16 atoms, 196 k-points, spin-polarised): from 61 s (1 step) to 4.6 min (4 steps) on 16 vCPUs (Intel Xeon), summing to 12 min."]}}